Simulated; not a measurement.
{"formula": "MgV2Br6", "space_group": "C2/m", "property": "refractive index and optical absorption", "method": {"name": "r²SCAN+U+rVV10 by independent particles, moved to HSE06's gap, without excitons, local fields, phonons or spin–orbit coupling", "program": "dft", "known_error": "We have no test on magnets, and in our tests on 54 other crystals with direct gaps over 1.2 eV, it missed the refractive index measured below the gap by 3% on average."}, "notes": ["In a magnet one shift for all transitions is crude, and those within an ion's own shell, which colour many such crystals, are missing. Its magnetic order, with its orbitals, has less symmetry than the given structure, and so adds to any difference between polarisations. Domains, or warmth, would average that part out. Local fields would lower the index and the absorption most for light polarised perpendicular to its layers. In our tests on four layered semiconductors, that index less the one within the layers was 0.2 to 0.6 too high, so a large birefringence may be half the real one, and a small one many times too small or of the wrong sign.", "The onsets share the error of HSE06's gap. In our tests on 44 magnetic insulators of 3d metals, HSE06 missed the measured gap, mostly an edge of absorption, by 0.7 eV on average, and was usually too wide.", "The remaining notes are on the crystal's structure and ground state.", "In our tests on five chlorides and bromides, the gap in r²SCAN with a U was up to 1.5 eV too narrow.", "r²SCAN+U+rVV10 can choose the wrong magnetic order, or give one to a crystal that really has none."], "caution": "The crystal's structure or ground state is in some doubt; see the notes after the results.", "structure": {"cell": {"a": 14.112, "b": 3.784, "c": 9.054, "beta": 105.44}, "sites": [["Mg", "2a", 0, 0, 0], ["V", "4i", 0.333, 0, 0.6659], ["Br", "4i", 0.0315, 0, 0.3038], ["Br", "4i", 0.3025, 0, 0.3646], ["Br", "4i", 0.3635, 0, 0.9678]], "relaxed_in": "r²SCAN+U+rVV10 (U = 1 eV on V)", "starting_structure": "a calculated one from the Alexandria database"}, "values": {"refractive_index_at_long_wavelengths": 1.91, "electronic_permittivity": 3.66, "refractive_index_at_589_nm": 1.95, "refractive_index_at_589_nm_by_polarisation": {"at 29° from a": 1.91, "at 45° from c": 1.97, "at 9° from b": 1.97}, "birefringence_at_long_wavelengths": 0.052, "birefringence_at_589_nm": 0.059, "abbe_number": 34, "onset_of_direct_absorption_at_1_per_μm_eV": 4.27, "onset_above_band_gap_eV": 0.16, "onset_of_direct_absorption_at_10_per_μm_eV": 5.56, "direct_absorption_at_589_nm_per_μm": 0, "efficiency_of_an_ideal_solar_cell_0.5_μm_thick_by_direct_absorption_percent": 0.0}, "ground_state": {"method": "r²SCAN+U+rVV10", "program": "dft", "energy_above_hull_meV_per_atom": 0, "magnetic_order": "antiferromagnetic"}, "notes_on_the_results": {"notes": ["Every transition is moved up by 1.02 eV, which makes the least direct gap 4.11 eV, as in HSE06. That is also its band gap.", "The transition across r²SCAN+U+rVV10's least direct gap is forbidden or nearly so: its Kane energy 2|p|²/m is under 0.01 eV. The first transition at that point whose mean Kane energy is 1 eV or more lies 2.05 eV higher.", "Some polarisation reaches 1 per μm at 4.22 eV, and at 4.34 eV all of them do, a spread of 0.12 eV. The first polarisation lies at 44° from b and the last at 43° from c, 81° apart.", "Up to 11 eV, the mean ε₂, smoothed by 0.1 eV, has peaks of 0.28 at 4.5 eV, 4.8 at 8.1 eV and 6.0 at 9.9 eV.", "The remaining notes are on the crystal's structure and ground state.", "In its magnetic order, a distortion strains the crystal by up to 0.3% and shifts atoms by up to 0.02 Å, which is averaged out in the structure that is given."]}, "run_times": {"this_property": ["HSE06 single point with band energies (18 atoms, 12 k-points, bands at 7 k-points, spin-polarised): 35 s on 16 vCPUs (AMD EPYC).", "r²SCAN+U+rVV10 single point with independent-particle optics (18 atoms, 96 k-points, 183 bands, k·p interpolation between the k-points, spin-polarised): 2.8 min on 16 vCPUs (Intel Xeon).", "r²SCAN+U+rVV10 single point with independent-particle optics (18 atoms, 96 k-points, 1 k-point for the optics, 57 empty bands, spin-polarised): 44 s on 16 vCPUs (AMD EPYC).", "Together these used 66 vCPU-minutes."]}}